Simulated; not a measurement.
{"formula": "V2CoIr9", "space_group": "P4/mmm", "property": "magnetic ground state among collinear orders", "method": {"name": "r²SCAN", "program": "dft", "known_error": "On metals of V to Ni other than oxides and halides in our tests, it told rightly whether a magnet has a net moment or is an antiferromagnet in 82 of 96, made strong magnets' net moments 14% too large on average, and gave moments to 13 of 22 that have no magnetic order. Its competing phases and elements may have used any of our builds. Put on one zero, their energies agreed within 0.13 meV per atom in nine of ten, but about one magnetic run in fifty ended in another state."}, "notes": ["The moments are spins alone, and a site's is that within a sphere whose radius is about 0.4 of its atom's shortest bond.", "A label such as Ir1 counts that element's sites, in the structure's order.", "The values with spin–orbit coupling rest on a further run, with no atom moved and the spins started along c. All the others leave it out.", "r²SCAN puts the magnetic metals Cr, Fe and Co too low in energy beside many of their compounds, so one that has been made can seem unstable, most of all where that element is among its competing phases.", "Plain r²SCAN's moments in the antiferromagnetic metals that we tested were about right where the measured ones are large, but 1 to 2 μB too high where those are about 2 μB or less. Plain r²SCAN also gives moments, small or large, to many metals that have no magnetic order."], "caution": "Some of these results are doubtful; see the notes after them.", "values": {"magnetic_order": "antiferromagnetic", "kind_of_order_is_decided_in_this_method": true, "net_moment_μB_per_formula_unit": 0.0, "site_moments_μB": {"V": [0.05, -0.05], "Co": [2.12, -2.12], "Ir1": [0.27, -0.27], "Ir3": [0.04, -0.04], "Ir4": [0.13, -0.13]}, "with_spin_orbit": {"sizes_of_spin_moments_μB": {"Co": 2.06, "Ir": {"from": 0.0, "to": 0.24}}}, "without_it_on_the_same_k_points": {"sizes_of_spin_moments_μB": {"Co": 2.09, "Ir": {"from": 0.0, "to": 0.26}}}, "list_of_orders": [{"order": "the ground state's order (spins opposed in none of the Co–Co pairs at 3.80 Å and all at 11.41 Å)", "energy_meV_per_magnetic_atom": -12.2}, {"order": "parallel spins", "energy_meV_per_magnetic_atom": 0}, {"order": "spins opposed in half of the Co–Co pairs at 3.80 Å and none at 11.41 Å", "energy_meV_per_magnetic_atom": 2.8}, {"order": "spins opposed in half of the Co–Co pairs at 3.80 Å and all at 11.41 Å", "energy_meV_per_magnetic_atom": 8.4}, {"order": "spins opposed in all of the Co–Co pairs at 3.80 Å and none at 11.41 Å", "energy_meV_per_magnetic_atom": 15.5}]}, "structure": {"cell": {"a": 3.802, "c": 11.411}, "sites": [["V", "2g", 0, 0, 0.3295], ["Co", "1a", 0, 0, 0], ["Ir", "1c", 0.5, 0.5, 0], ["Ir", "2e", 0, 0.5, 0.5], ["Ir", "2h", 0.5, 0.5, 0.3338], ["Ir", "4i", 0, 0.5, 0.1686]], "relaxed_in": "r²SCAN", "starting_structure": "a calculated one from the Alexandria database"}, "ground_state": {"method": "r²SCAN", "program": "dft", "energy_above_hull_meV_per_atom": 23}, "notes_on_the_results": {"notes": ["By their coarse meshes of k-points, the list's energies can be several meV off.", "Spins are parallel out to 10.75 Å, and opposed in 1/3 of the Co–Co pairs at 11.41 Å and in half at 12.03 Å. The spins form alternating (001) layers, 11.4 Å apart.", "This is the lowest state found from seven collinear starts. The list's distances and energies, per Co, are from rougher runs with fewer k-points, on the structure relaxed from parallel spins. With the full k-points, and relaxed only where that promised a gain, this state lies 6.0 meV per Co below parallel spins. Relaxing this order promised next to no gain, so its structure is the one to which the parallel start relaxed. The list leaves out further states, from +17.1 up."]}}